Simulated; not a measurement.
{"formula": "Rb3PuCl6", "space_group": "P2_1/c", "property": "effective masses", "method": {"name": "r²SCAN+rVV10 without spin–orbit coupling or phonons, as the bare bands' conductivity masses, averaged over each edge's carriers at 300 K", "program": "The DFT code and BoltzTraP2 26.3.1"}, "notes": ["A carrier's mass is the harmonic mean over directions.", "The distance to the next band is the least at one k-point, among the states within 0.1 eV of the edge.", "A density-of-states mass is that of one band with both spins which would hold as many carriers.", "The moments are held in their order, which a real crystal may have lost at 300 K. Another order, even of nearly the same energy, can halve or double a heavy mass.", "Values are capped at 50 mₑ. A heavier mass is only rough, and the interpolation's noise can make it far too light.", "In reality an actinide's 5f bands are much changed by spin–orbit coupling and by correlation, which are left out, so the figures for any edge that is made of them are only a rough guide.", "Coordinates of k are in the reciprocal axes of the conventional cell.", "The remaining notes are on the crystal's structure and ground state.", "A partly filled 5f shell has several states in r²SCAN, and a calculation can end in one that is up to 0.1 eV per atom above the lowest, with another gap and another ranking of the magnetic orders.", "r²SCAN puts the filled 5f levels of plutonium too high and the empty ones too low, so the real gap may be much wider than r²SCAN's, as it was by 1.5 to 2 eV in our tests of three dioxides.", "With spin–orbit coupling a gap in r²SCAN+rVV10 is usually too narrow, so it needn't be nearer the real one than the gap without.", "r²SCAN+rVV10 can choose the wrong magnetic order, or give one to a crystal that really has none."], "caution": "Some of these results are doubtful; see the notes after them.", "values": {"electron_mass_mₑ": "over 50", "electron_masses_by_direction_mₑ": {"at 14° from the normal to the ab plane": "over 50", "along b": "over 50", "at 14° from a": "over 50"}, "electron_density_of_states_mass_mₑ": 24, "effective_density_of_conduction_states_at_300_K_per_cm3": 2.9e+21, "conduction_bottom_at": "zone-boundary point k = (0.5, 0, 0)", "distance_to_the_next_conduction_band_of_its_spin_eV": 0.0, "distance_to_the_conduction_bottom_of_the_other_spin_eV": 1.63, "hole_mass_mₑ": "over 50", "hole_masses_by_direction_mₑ": {"at 9° from a": "over 50", "along b": "over 50", "at 9° from the normal to the ab plane": "over 50"}, "hole_density_of_states_mass_mₑ": 23, "effective_density_of_valence_states_at_300_K_per_cm3": 2.8e+21, "valence_top_at": "Γ", "distance_to_the_next_valence_band_of_its_spin_eV": 0.0, "distance_to_the_valence_top_of_the_other_spin_eV": 2.65}, "structure": {"cell": {"a": 7.587, "b": 8.286, "c": 12.854, "beta": 122.91}, "sites": [["Rb", "2a", 0, 0, 0], ["Rb", "4e", 0.2101, 0.0802, 0.7429], ["Pu", "2d", 0.5, 0, 0.5], ["Cl", "4e", 0.1568, 0.1713, 0.4487], ["Cl", "4e", 0.2608, 0.7236, 0.4231], ["Cl", "4e", 0.405, 0.0623, 0.2683]], "relaxed_in": "r²SCAN+rVV10", "starting_structure": "a calculated one from the Alexandria database"}, "ground_state": {"method": "r²SCAN+rVV10", "program": "dft", "energy_above_hull_meV_per_atom": 35, "magnetic_order": "ferromagnetic", "kind_of_order_is_decided_in_this_method": false}, "notes_on_the_results": {"notes": ["Electrons, whose edge lies at the zone-boundary point k = (0.5, 0, 0): 230 mₑ at 14° from the normal to the ab plane, 330 along b and 350 at 14° from a, with a harmonic mean of 290. Their density-of-states mass, that of one band with both spins which would hold as many carriers as all their valleys do, is 23.7 mₑ. Two bands of one spin meet at the edge, to within 5 meV. The other spin's edge lies about 1.63 eV higher.", "The valence band comes within 0.02 eV of its top at the zone-boundary point k = (0.5, 0, 0) too.", "Holes, whose edge lies at Γ: 40000 mₑ at 9° from a, 91000 along b and over 100000 at 9° from the normal to the ab plane, with a harmonic mean of 67000. Their band comes within 0.02 eV of that edge at the zone-boundary point k = (0.5, 0, 0), where the gap counts as direct. Their density-of-states mass, that of one band with both spins which would hold as many carriers as all their valleys do, is 23.2 mₑ. Two bands of one spin meet at the edge, to within 5 meV. The other spin's edge lies about 2.65 eV lower.", "The gap of these bands, 1.17 eV, is well under HSE06's, 3.78, so their edges may be other states than the real ones, or have other shapes.", "A check of the slopes at some points suggests that the interpolation makes the holes about 12% too heavy.", "The remaining notes are on the crystal's structure and ground state.", "The ground state's moments on plutonium are the spins alone, without the orbital moments that spin–orbit coupling brings. The real moments on plutonium, and their order, may be quite different, or they may vanish.", "The magnetic order is undecided, since the lowest states are too close to rank with confidence."], "on_the_method": {"known_error": "We have no test on magnets or on bands as narrow as its electrons' and holes', whose masses depend strongly on the functional, and whose real carriers often hop as small polarons."}}, "run_times": {"this_property": ["r²SCAN+rVV10 single point with band energies, 5 runs (20 atoms, 64 k-points, spin-polarised): from 91 s (bands at 40 k-points) to 12 min (bands at 320 k-points) on 16 vCPUs, summing to 27 min.", "BoltzTraP2, band interpolation and Boltzmann transport (20 atoms, 10 bands, 32 irreducible k-points): 3 s on 4 vCPUs (Intel Xeon).", "Together these used 7.2 vCPU-hours."]}}